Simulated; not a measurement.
{"formula": "Ba3La2UAs6", "space_group": "C2/m", "property": "relaxed structure and formation energy", "method": {"name": "r²SCAN+rVV10", "program": "dft", "known_error": "On compounds of Pa to Cm in our tests, with or without rVV10, it missed over 50 measured formation enthalpies by 0.07 to 0.08 eV per atom and 147 volumes by 2.2% on average. Its competing phases and elements may have used any of our builds. Put on one zero, their energies agreed within 0.13 meV per atom in nine of ten, but about one magnetic run in fifty ended in another state."}, "notes": ["A learned potential took the relaxation's first steps, and DFT finished it. No distortion of lower symmetry was looked for, except any that an order of spins or orbitals brings, so the crystal may be unstable against one.", "The values with spin–orbit coupling rest on a further run, with no atom moved. All the others leave it out. With Pa to Cm we haven't tested the coupling's effect on the formation energy against measurement, and it can differ much between functionals and between programs.", "The hull is built from a list of measured and predicted phases of these elements, in the same method. Most of those were relaxed by a learned potential and then loosely by DFT, which in a few left the potential's cell as it was.", "In our tests the cohesive energies of Th to Cm missed by up to 1 eV per atom.", "A label such as Ba1 counts that element's sites, in the structure's order.", "Our list of phases has no other structure of this formula, so none was compared.", "Uranium has no stable isotope, so this crystal is radioactive."], "caution": "Some of these results are doubtful; see the notes after them.", "values": {"formation_energy_eV_per_atom": -1.42, "energy_above_hull_meV_per_atom": 41, "cohesive_energy_eV_per_atom": 4.71, "band_gap_eV": 0.64, "gap_is_direct": true, "least_direct_gap_eV": 0.64, "density_g_per_cm3": 6.08, "volume_Å3_per_atom": 31.33, "magnetic_order": "none", "formation_energy_with_spin_orbit_eV_per_atom": -1.441, "band_gap_with_spin_orbit_eV": 0.55, "least_direct_gap_with_spin_orbit_eV": 0.57, "dimensions_of_bonding": 3, "is_polar": false, "nearest_neighbours_Å": {"U–As": 2.81, "La–As": 3.08, "Ba–As": 3.27}, "neighbours": {"Ba1": "6 As (4 at 3.27 and 2 at 3.51 Å) [BaAs₆ octahedron, angles 76 to 104°]", "Ba2": "6 As (2 at 3.27, 2 at 3.30 and 2 at 3.46 Å) [BaAs₆ octahedron, angles 76 to 100°]", "La": "6 As at 3.08 Å [LaAs₆ octahedron, angles 78 to 97°]", "U": "6 As at 2.81 Å [UAs₆ octahedron]", "As1": "1 U at 2.81 Å, 2 La at 3.08 Å and 3 Ba (2 at 3.30 and 1 at 3.51 Å)", "As2": "1 U at 2.81 Å, 2 La at 3.08 Å and 3 Ba (2 at 3.27 and 1 at 3.46 Å)"}, "lowest_mixture_of_other_formulas": [{"formula": "LaAs", "space_group": "Fm-3m", "share_of_atoms": 0.333, "formation_energy_eV_per_atom": -1.834, "structure_is_from": "the Materials Project"}, {"formula": "BaUAs2", "space_group": "R-3m", "share_of_atoms": 0.333, "formation_energy_eV_per_atom": -1.247, "structure_is_from": "Alexandria"}, {"formula": "Ba5As4", "space_group": "Cmce", "share_of_atoms": 0.188, "formation_energy_eV_per_atom": -1.375, "structure_is_by_analogy": true}, {"formula": "Ba3As4", "space_group": "Fdd2", "share_of_atoms": 0.146, "formation_energy_eV_per_atom": -1.213, "structure_is_by_analogy": true}], "energy_above_that_mixture_meV_per_atom": 41}, "structure": {"cell": {"a": 7.632, "b": 13.202, "c": 7.884, "beta": 108.84}, "sites": [["Ba", "2a", 0, 0, 0], ["Ba", "4g", 0, 0.3286, 0], ["La", "4h", 0, 0.1659, 0.5], ["U", "2d", 0, 0.5, 0.5], ["As", "4i", 0.2658, 0, 0.7109], ["As", "8j", 0.2226, 0.3469, 0.7092]], "relaxed_in": "r²SCAN+rVV10", "before_relaxation": {"source": "a calculated one from the Alexandria database", "space_group": "C2/m", "cell": {"a": 7.695, "b": 13.319, "c": 7.928, "beta": 108.93}, "sites": [["Ba", "2a", 0, 0, 0], ["Ba", "4g", 0, 0.3291, 0], ["La", "4h", 0, 0.1659, 0.5], ["U", "2d", 0, 0.5, 0.5], ["As", "4i", 0.2641, 0, 0.7084], ["As", "8j", 0.2224, 0.3464, 0.7074]]}}, "notes_on_the_results": {"notes": ["With a gap as narrow as this crystal's, r²SCAN+rVV10 can put the wrong valley lowest, as it does in Ge.", "Through its 6 As, each Ba shares edges with 6 Ba, 4 La and 2 U, and corners with 4 La and 2 U. Through its 6 As, La shares edges with 6 Ba, 3 La and 3 U, and corners with 6 Ba. Through its 6 As, U shares edges with 6 Ba and 6 La, and corners with 6 Ba.", "The formation energy is relative to bcc Ba, double hcp La, α-U and grey As.", "No moments survive from a start with parallel spins.", "The band gap is direct, at a point near k = (0.15, 1, 0.37). The conduction bands are as low at a point near k = (0.67, 0, −0.33), to within 0.01 eV. Here k is in the reciprocal axes of the conventional cell.", "Spin–orbit coupling changes the gap by at most a third, and on average narrows the direct gaps by under a third of the least one, so the bands are taken not to be inverted by it.", "At its size, the gap in r²SCAN+rVV10 is typically 20 to 40% too narrow, by our tests, and can be under half the real one."]}, "run_times": {"relaxation_and_ground_state": ["The learned potential PET-OMat, first guess at the structure, which DFT may not use (12 atoms): 7 s on 4 vCPUs (AMD EPYC).", "r²SCAN+rVV10 single point, 2 runs (12 atoms): 15 s (32 k-points) and 27 s (3×3×3 k-mesh, spin-polarised) on 4 vCPUs.", "r²SCAN+rVV10 single point, 2 runs (12 atoms): 13 s (128 k-points) and 13 s (96 k-points) on 16 vCPUs.", "r²SCAN+rVV10 relaxation (12 atoms, 60 k-points, 4 steps): 56 s on 16 vCPUs (AMD EPYC).", "r²SCAN+rVV10 single point with band energies, 2 runs (12 atoms, 63 k-points): 12 s (bands at 43 k-points) and 22 s (bands at 95 k-points) on 16 vCPUs.", "r²SCAN+rVV10+SOC single point with band energies, 2 runs (12 atoms, 32 k-points): 22 s (bands at 14 k-points) and 29 s (with a search for the band edges over many further k-points) on 16 vCPUs.", "Together these used 48 vCPU-minutes."]}}